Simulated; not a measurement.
{"formula": "K5AuO2Te", "space_group": "P4/mmm", "property": "band gap", "method": {"name": "HSE06, without phonons or spin–orbit coupling, but for the values that name the coupling", "program": "dft", "known_error": "In our tests on 150 semiconductors to which it gave 1 to 4 eV, HSE06 missed the measured gap by 0.3 eV on average, and was up to about 1 eV too narrow in ionic ones."}, "notes": ["The change that spin–orbit coupling makes to the gap is from HSE06 made self-consistent with it.", "In our tests on 16 gaps under 4 eV, HSE06 with the coupling was 0.2 eV narrower than measured on average, and it can be 1 eV narrower in an ionic crystal."], "values": {"band_gap_eV": 2.43, "gap_type": "indirect", "valence_top_at": "Z", "conduction_bottom_at": "X", "least_direct_gap_eV": 2.6, "least_direct_gap_at": "X", "band_gap_with_spin_orbit_eV": 2.27, "least_direct_gap_with_spin_orbit_eV": 2.52}, "structure": {"cell": {"a": 5.337, "c": 9.182}, "sites": [["K", "1a", 0, 0, 0], ["K", "4i", 0, 0.5, 0.2611], ["Au", "1b", 0, 0, 0.5], ["O", "2g", 0, 0, 0.2823], ["Te", "1c", 0.5, 0.5, 0]], "relaxed_in": "r²SCAN+rVV10", "starting_structure": "a calculated one from the Open Quantum Materials Database"}, "ground_state": {"method": "r²SCAN+rVV10", "program": "dft", "energy_above_hull_meV_per_atom": 0, "band_gap_eV": 1.39, "band_gap_with_spin_orbit_eV": 1.25, "magnetic_order": "none"}, "run_times": {"this_property": ["HSE06 single point with band energies, 2 runs (9 atoms): 13 s (75 k-points, bands at 5 k-points) and 14 s (18 k-points, bands at 1 k-point) on 16 vCPUs.", "HSE06+SOC single point with band energies (9 atoms, 18 k-points, bands at 1 k-point): 70 s on 16 vCPUs (Intel Xeon).", "Together these used 26 vCPU-minutes."]}}